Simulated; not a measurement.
{"formula": "La2(CN2)NBr", "space_group": "Cmmm", "property": "relaxed structure and formation energy", "method": {"name": "r²SCAN", "program": "dft", "known_error": "On compounds other than oxides and halides in our tests, it missed measured formation enthalpies by 0.06 eV per atom and volumes by 1.6% on average. Its competing phases and elements may have used any of our builds. Put on one zero, their energies agreed within 0.13 meV per atom in nine of ten, but about one magnetic run in fifty ended in another state."}, "notes": ["A learned potential took the relaxation's first steps, and DFT finished it. No distortion of lower symmetry was looked for, except any that an order of spins or orbitals brings, so the crystal may be unstable against one.", "The hull is built from a list of measured and predicted phases of these elements, in the same method. Most of those were relaxed by a learned potential and then loosely by DFT, which in a few left the potential's cell as it was.", "A label such as La1 counts that element's sites, in the structure's order.", "Our list of phases has no other structure of this formula, so none was compared.", "The gap in r²SCAN is typically 20 to 30% too narrow, by our tests."], "structure": {"cell": {"a": 9.714, "b": 13.653, "c": 3.97}, "sites": [["La", "4g", 0.2165, 0, 0], ["La", "4j", 0, 0.3634, 0.5], ["C", "4e", 0.25, 0.25, 0], ["N", "4h", 0.3463, 0, 0.5], ["N", "8p", 0.1739, 0.3219, 0], ["Br", "4j", 0, 0.1258, 0.5]], "relaxed_in": "r²SCAN", "before_relaxation": {"source": "a calculated one, made by putting other elements into a structure from the Materials Project or the Crystallography Open Database and relaxing it with the learned potential PET-OMat", "space_group": "Cmmm", "cell": {"a": 9.782, "b": 13.621, "c": 3.995}, "sites": [["La", "4g", 0.2183, 0, 0], ["La", "4j", 0, 0.3637, 0.5], ["C", "4e", 0.25, 0.25, 0], ["N", "4h", 0.3474, 0, 0.5], ["N", "8p", 0.1727, 0.322, 0], ["Br", "4j", 0, 0.1249, 0.5]]}}, "values": {"formation_energy_eV_per_atom": -1.517, "energy_above_hull_meV_per_atom": 0, "cohesive_energy_eV_per_atom": 5.97, "band_gap_eV": 2.02, "gap_is_direct": false, "least_direct_gap_eV": 2.62, "density_g_per_cm3": 5.2, "volume_Å3_per_atom": 18.8, "magnetic_order": "none", "dimensions_of_bonding": 3, "is_polar": false, "nearest_neighbours_Å": {"C–N": 1.23, "La–N": 2.35, "La–Br": 3.24}, "neighbours": {"La1": "4 N (2 at 2.35 and 2 at 2.66 Å, the nearest two 115° apart) and 4 Br at 3.36 Å", "La2": "6 N (2 at 2.39 and 4 at 2.67 Å) and 1 Br at 3.24 Å", "C": "2 N at 1.23 Å (180° apart)", "N1": "4 La (2 at 2.35 and 2 at 2.39 Å)", "N2": "1 C at 1.23 Å and 3 La (1 at 2.66 and 2 at 2.67 Å)", "Br": "5 La (1 at 3.24 and 4 at 3.36 Å)"}, "shortest_distances_of_other_pairs_Å": {"La–C": 3.43, "La–La": 3.73}, "lowest_mixture_of_other_formulas": [{"formula": "La2(CN2)3", "space_group": "C2/m", "share_of_atoms": 0.524, "formation_energy_eV_per_atom": -0.923, "structure_is_by_analogy": true}, {"formula": "La3N2Br3", "space_group": "Cmcm", "share_of_atoms": 0.381, "formation_energy_eV_per_atom": -2.108, "structure_is_from": "our own calculations"}, {"formula": "LaN", "space_group": "I4mm", "share_of_atoms": 0.095, "formation_energy_eV_per_atom": -1.531, "structure_is_from": "our own calculations"}], "energy_above_that_mixture_meV_per_atom": -85}, "notes_on_the_results": {"notes": ["Through its 4 N and 4 Br, La1 shares faces with 3 La, edges with 6 La, and corners with 4 La. Through its 6 N and 1 Br, La2 shares edges with 7 La, and corners with 4 La. That count leaves out C.", "The formation energy is relative to double hcp La, graphite, N₂ molecules and solid Br₂.", "The LaN in the mixture lies 12 meV per atom below a measured form, which is in space group Fm-3m (COD 1537959).", "The relaxed crystal is itself among the listed phases, one built by analogy with a form of La₂CN₃Cl.", "No moments survive from a start with parallel spins.", "The band gap is indirect, from the zone-boundary point k = (0, 0, 0.5) to the zone-boundary point k = (0, 1, 0). The least direct gap lies at a point near k = (0, 0, 0.36). Here k is in the reciprocal axes of the conventional cell."]}, "run_times": {"relaxation_and_ground_state": ["The learned potential PET-MAD, first guess at the structure, which DFT may not use (14 atoms): 14 s on 4 vCPUs (AMD EPYC).", "r²SCAN single point, 2 runs (14 atoms): 19 s (40 k-points, spin-polarised) and 30 s (144 k-points) on 4 vCPUs (Intel Xeon).", "r²SCAN relaxation (14 atoms, 40 k-points, 6 steps): 25 s on 4 vCPUs (Intel Xeon).", "r²SCAN single point with band energies (14 atoms, 40 k-points, bands at 70 k-points): 10 s on 16 vCPUs (Intel Xeon).", "r²SCAN single point with band energies (14 atoms, 40 k-points, bands at 38 k-points): 37 s on 4 vCPUs (Intel Xeon).", "Together these used 11 vCPU-minutes."]}}